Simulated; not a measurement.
{"formula": "YMgPdCu", "space_group": "F-43m", "property": "optical response and colour of a metal", "method": {"name": "r²SCAN", "program": "dft", "known_error": "In our tests on 21 metals, its reflectance near 633 nm missed the measured one by 4 percentage points in the median, but by 19 to 28 in copper, TiN and AuAl₂, and in an earlier test by 38 in VN."}, "notes": ["The spectrum is that of independent particles, without local fields or spin–orbit coupling. The free electrons' damping isn't calculated, but taken as 0.1 eV. The transitions between bands are smeared by 0.1 eV, and their lifetimes, which would smooth peaks and dips, are left out.", "A reflectance is a flat surface's at normal incidence, and the colour is that of its mirror reflection in daylight. They and ε are means over polarisations. The film is free-standing and has that mean ε, and the sunlight is AM1.5G. The sphere is far smaller than the wavelength, and a value for a range is a mean over photon energy. The dip is the lowest clear local minimum from 390 to 750 nm, and its place is only rough.", "r²SCAN puts the filled d bands of Cu too high, so any transitions from them begin too low, in a true metal by some tenths of an eV.", "The lowest plasmon is taken as the first energy at which ε₁ rises through zero with an ε₂ under 2, or under 5 if that zero is sharp. The strongest peak of energy loss can lie far higher. Over 8 eV ε₁ often grazes zero, so the plasmon can be many eV wide, and another zero could have counted. Its energy hasn't been tested against measurement."], "values": {"unscreened_plasma_energy_of_free_electrons_eV": 6.15, "lowest_plasmon_eV": 12.26, "interband_onset_eV": null, "reflectance_percent": {"450 nm": 26, "550 nm": 56, "633 nm": 78, "650 nm": 80}, "permittivity_at_633_nm": {"ε1": -8.9, "ε2": 4.2}, "dip_in_reflectance": {"wavelength_nm": 440, "reflectance_percent": 25}, "interband_ε2": {"0.5 eV": 79, "0.75 eV": 48, "1 eV": 17, "1.25 eV": 8.8, "1.5 eV": 5.8, "2 eV": 3.6, "3 eV": 6.2, "5 eV": 6.0}, "plasmonic_quality_−ε1/ε2_at_633_nm": 2.1, "colour_CIELAB": {"L*": 81, "a*": 6, "b*": 32, "C*": 33}, "sunlight_absorbed_by_an_opaque_piece_percent": 27, "daylight_through_a_10_nm_film_percent": 60, "absorption_of_a_small_sphere_in_water_um2_per_um3": {"400 to 700 nm": 38, "700 to 1350 nm": 2.7}, "mean_interband_ε2_from_800_to_2500_nm": 29}, "structure": {"cell": {"a": 6.681}, "sites": [["Y", "4a", 0, 0, 0], ["Mg", "4b", 0.5, 0.5, 0.5], ["Pd", "4c", 0.25, 0.25, 0.25], ["Cu", "4d", 0.75, 0.75, 0.75]], "relaxed_in": "r²SCAN", "starting_structure": "a calculated one from the Alexandria database"}, "ground_state": {"method": "r²SCAN", "program": "dft", "energy_above_hull_meV_per_atom": 75, "magnetic_order": "none"}, "notes_on_the_results": {"notes": ["The mean ε₁ first rises through zero at 2.72 eV, but with an ε₂ of 4.1 that is too damped to count as a plasmon. With such a loss a zero counts only if its width is under a fifth of its energy, and this one's width is 0.65 eV. The lowest zero that is sharp, or has little loss, is the plasmon at 12.26 eV.", "Up to 8 eV, the mean ε₂ of the transitions between bands has a local peak of 9.1 at 3.6 eV. It is already over 1 at 0.3 eV, the lowest energy that is looked at, so no onset is given. A clear window, in which it stays under 1 just above the plasmon, is looked for only where the plasmon lies under 5 eV.", "Between 0.5 and 5 eV, a small sphere of it in water absorbs with its most prominent peak at 2.24 eV, where its cross-section for each volume is 59 μm² per μm³ and ε is −4.1 + 4.0i. The sphere's plasmon needs ε₁ near −3.5 and a small ε₂."]}, "run_times": {"this_property": ["r²SCAN single point with independent-particle optics (4 atoms, 9×9×9 k-mesh, 63 bands, k·p interpolation between the k-points): 24 s on 4 vCPUs (AMD EPYC)."]}}